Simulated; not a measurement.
{"series": "Sb through openings in monolayer 1T-ZrS₂", "what_changes": "the opening", "about": "These values are gathered from the members' own records, and the series may have further members that aren't given here. A pair of members is compared in the methods that have both. The methods disagree on it if two put it in opposite orders, each by more than any stated margin, and it's otherwise too close to tell if one is within that margin. Signs are counted likewise. A percentage is null where the mean size is within the margin. Agreement between methods doesn't show that they're right.", "quantities": [{"quantity": "the barrier for one neutral atom to pass through, from where it lands on the upper face (0 where it falls into the opening; a low one can hide a deep trap, as it leaves out the energy to get away), in eV", "methods_and_checks": ["Plane-wave PAW DFT in our DFT code, on a neutral, free-standing sheet. r²SCAN+rVV10 (in TaS₂ and NbS₂, rev-vdW-DF2) relaxed the minima and paths, which the learned potential PET-MAD-S 1.6 proposed, and the other functionals are single points at its structures. The barriers are unchecked, as we found no measured one for a metal's passage through a known opening. Against related measurements, mostly on supported sheets or bulk crystals, r²SCAN+rVV10 missed two of our marks. Taking a top under the free atom's energy plus 0.3 eV as passable, it gave 4 of 5 reported outcomes (3 of them inferred with DFT's help), but not the only one that was blocked, Au at bilayer silica. For K on graphene it gave a binding 46% (0.46 eV) stronger, and a height just over 7% lower, than those on graphite, against marks of 25% and 7%. It met our marks on 6 bond lengths in graphene's holes (1.2% off on average; 4 are EXAFS fits of N-doped carbon powders) and on adatoms' sites and magnetism (5 of 6 right, but not Co's site). The search can miss a lower path or minimum. A second one, with other random starts and twice the effort, moved 5 of 58 random cases' barriers by over 0.1 eV: one down by 0.4 eV (53%), and four up by 8 to 14%. Another learned potential led DFT to a barrier over 0.1 eV lower in 2 of 27 (by 4 to 5%), and to such a deeper minimum in 1 of 28 (by 7% of its binding). Cells about twice as large moved 10 barriers by 0.05 eV on average (1.5% of their mean, but 45% of the smallest), and their binding energies by up to 7%, though the cases that depend most on the k-mesh weren't among them. In 4 cases VASP, on the same structures, differed by up to 0.02 eV in the barrier (at most 8%) and up to 0.13 eV in the binding energy (29% of that one)."], "members": [{"member": "no defect", "note": "The finer k-mesh moved r²SCAN+rVV10's binding energy from 0.75 to 0.55 eV, so it probably depends on the cell's size too. On that mesh the guest leaves a band partly filled, which at this coverage costs an energy that a lone atom wouldn't pay.", "r²SCAN+rVV10": 2.9, "HSE06+rVV10": 2.73, "rev-vdW-DF2": 2.75, "RPBE": 2.54}, {"member": "one S vacancy in the upper face", "note": "The finer k-mesh moved r²SCAN+rVV10's binding energy from 2.45 to 2.94 eV, so it probably depends on the cell's size too. The finer k-mesh moved r²SCAN+rVV10's barrier from 3.25 to 3.86 eV, so it probably depends on the cell's size too.", "r²SCAN+rVV10": 3.86, "HSE06+rVV10": 3.73, "rev-vdW-DF2": 3.35, "RPBE": 3.25}, {"member": "two S vacancies, one in each face and as close as they can be", "note": "In r²SCAN+rVV10 the opening holds the atom 3.4 eV more tightly than the perfect sheet does, so getting away costs more than passing. The finer k-mesh moved r²SCAN+rVV10's binding energy from 3.49 to 3.94 eV, so it probably depends on the cell's size too. On that mesh the guest leaves a band partly filled, which at this coverage costs an energy that a lone atom wouldn't pay. The finer k-mesh moved r²SCAN+rVV10's barrier from 1.42 to 1.90 eV, so it probably depends on the cell's size too. On that mesh the guest leaves a band partly filled, which at this coverage costs an energy that a lone atom wouldn't pay. ", "r²SCAN+rVV10": 1.9, "HSE06+rVV10": 1.85, "rev-vdW-DF2": 1.53, "RPBE": 1.61}], "agreement": {"margin": 0.1, "all methods": {"on_each_member's_sign": {"agree": 3, "disagree": 0}, "on_each_pair's_order": {"agree": 3, "disagree": 0}}, "HSE06+rVV10 against r²SCAN+rVV10": {"on_each_member's_sign": {"agree": 3, "disagree": 0}, "on_each_pair's_order": {"agree": 3, "disagree": 0}, "mean_difference": -0.117, "mean_absolute_difference_as_percent_of_the_mean_size": 4.0, "mean_absolute_difference_in_changes_between_members_as_percent_of_their_mean_size": 6.1}, "rev-vdW-DF2 against r²SCAN+rVV10": {"on_each_member's_sign": {"agree": 3, "disagree": 0}, "on_each_pair's_order": {"agree": 3, "disagree": 0}, "mean_difference": -0.343, "mean_absolute_difference_as_percent_of_the_mean_size": 11.9, "mean_absolute_difference_in_changes_between_members_as_percent_of_their_mean_size": 18.4}, "RPBE against r²SCAN+rVV10": {"on_each_member's_sign": {"agree": 3, "disagree": 0}, "on_each_pair's_order": {"agree": 3, "disagree": 0}, "mean_difference": -0.42, "mean_absolute_difference_as_percent_of_the_mean_size": 14.5, "mean_absolute_difference_in_changes_between_members_as_percent_of_their_mean_size": 16.3}}}, {"quantity": "the atom's binding energy in the deepest minimum that was found at the opening with the sheet's atoms in their places, from the free atom (positive where it binds), in eV", "methods_and_checks": ["Plane-wave PAW DFT in our DFT code, on a neutral, free-standing sheet. r²SCAN+rVV10 (in TaS₂ and NbS₂, rev-vdW-DF2) relaxed the minima and paths, which the learned potential PET-MAD-S 1.6 proposed, and the other functionals are single points at its structures. The barriers are unchecked, as we found no measured one for a metal's passage through a known opening. Against related measurements, mostly on supported sheets or bulk crystals, r²SCAN+rVV10 missed two of our marks. Taking a top under the free atom's energy plus 0.3 eV as passable, it gave 4 of 5 reported outcomes (3 of them inferred with DFT's help), but not the only one that was blocked, Au at bilayer silica. For K on graphene it gave a binding 46% (0.46 eV) stronger, and a height just over 7% lower, than those on graphite, against marks of 25% and 7%. It met our marks on 6 bond lengths in graphene's holes (1.2% off on average; 4 are EXAFS fits of N-doped carbon powders) and on adatoms' sites and magnetism (5 of 6 right, but not Co's site). The search can miss a lower path or minimum. A second one, with other random starts and twice the effort, moved 5 of 58 random cases' barriers by over 0.1 eV: one down by 0.4 eV (53%), and four up by 8 to 14%. Another learned potential led DFT to a barrier over 0.1 eV lower in 2 of 27 (by 4 to 5%), and to such a deeper minimum in 1 of 28 (by 7% of its binding). Cells about twice as large moved 10 barriers by 0.05 eV on average (1.5% of their mean, but 45% of the smallest), and their binding energies by up to 7%, though the cases that depend most on the k-mesh weren't among them. In 4 cases VASP, on the same structures, differed by up to 0.02 eV in the barrier (at most 8%) and up to 0.13 eV in the binding energy (29% of that one)."], "members": [{"member": "no defect", "note": "The finer k-mesh moved r²SCAN+rVV10's binding energy from 0.75 to 0.55 eV, so it probably depends on the cell's size too. On that mesh the guest leaves a band partly filled, which at this coverage costs an energy that a lone atom wouldn't pay.", "r²SCAN+rVV10": 0.55, "HSE06+rVV10": 0.51, "rev-vdW-DF2": 0.77, "RPBE": 0.25}, {"member": "one S vacancy in the upper face", "note": "The finer k-mesh moved r²SCAN+rVV10's binding energy from 2.45 to 2.94 eV, so it probably depends on the cell's size too. The finer k-mesh moved r²SCAN+rVV10's barrier from 3.25 to 3.86 eV, so it probably depends on the cell's size too.", "r²SCAN+rVV10": 2.94, "HSE06+rVV10": 3.23, "rev-vdW-DF2": 2.81, "RPBE": 1.88}, {"member": "two S vacancies, one in each face and as close as they can be", "note": "The finer k-mesh moved r²SCAN+rVV10's binding energy from 3.49 to 3.94 eV, so it probably depends on the cell's size too. On that mesh the guest leaves a band partly filled, which at this coverage costs an energy that a lone atom wouldn't pay. The finer k-mesh moved r²SCAN+rVV10's barrier from 1.42 to 1.90 eV, so it probably depends on the cell's size too. On that mesh the guest leaves a band partly filled, which at this coverage costs an energy that a lone atom wouldn't pay. ", "r²SCAN+rVV10": 3.94, "HSE06+rVV10": 4.27, "rev-vdW-DF2": 3.77, "RPBE": 2.88}], "agreement": {"margin": 0.1, "all methods": {"on_each_member's_sign": {"agree": 3, "disagree": 0}, "on_each_pair's_order": {"agree": 3, "disagree": 0}}, "HSE06+rVV10 against r²SCAN+rVV10": {"on_each_member's_sign": {"agree": 3, "disagree": 0}, "on_each_pair's_order": {"agree": 3, "disagree": 0}, "mean_difference": 0.193, "mean_absolute_difference_as_percent_of_the_mean_size": 8.9, "mean_absolute_difference_in_changes_between_members_as_percent_of_their_mean_size": 10.9}, "rev-vdW-DF2 against r²SCAN+rVV10": {"on_each_member's_sign": {"agree": 3, "disagree": 0}, "on_each_pair's_order": {"agree": 3, "disagree": 0}, "mean_difference": -0.0267, "mean_absolute_difference_as_percent_of_the_mean_size": 7.0, "mean_absolute_difference_in_changes_between_members_as_percent_of_their_mean_size": 11.5}, "RPBE against r²SCAN+rVV10": {"on_each_member's_sign": {"agree": 3, "disagree": 0}, "on_each_pair's_order": {"agree": 3, "disagree": 0}, "mean_difference": -0.807, "mean_absolute_difference_as_percent_of_the_mean_size": 32.6, "mean_absolute_difference_in_changes_between_members_as_percent_of_their_mean_size": 22.4}}}]}